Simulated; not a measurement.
{"material": "Cu₇In₃ with Sn on 2 of 12 In sites", "family": "alloyed compounds of solder joints and wire bonds", "design": {"compound": "Cu7In3", "pad_additive": "none", "pad_percent": 30, "solder_additive": "Sn", "solder_percent": 20}, "formula": "Cu14In5Sn", "started_from": "a measured structure of the plain compound (Koster et al., Acta Crystallographica B 36, 3094, 1980; Crystallography Open Database 2106156)", "space_group_of_that_start": "P-1", "method": "r²SCAN, at 0 K, with the cell and atoms relaxed and without spin–orbit coupling", "check_against_measurements": {"summary": "For plain compounds the change of volume passed its check against diffraction, where differences between two missed by 1.6 percentage points (root mean square, 106 crystals), or 2.1 for those of Fe and Co (19). So did an additive's effect on it in alloys without Fe or Co, missing by 0.8 in 10 series. The heat was compared with calorimetry on 52 crystals, and on 11 additions, whose effects it missed by 3.7 kJ for each mole of atoms, against a bar of 2.5, and the energy above rivals is unchecked.", "properties": {"change of volume": {"bar": "missed, with an error in an additive's effect of 1.01 percentage points in alloys with Fe or Co, the only ones that missed, against a bar of 1 and 1.7 for predicting no change", "least_change_taken_as_resolved": "2.2 percentage points"}, "heat of reaction": {"bar": "missed, with an error in a change of 11 kJ for each mole of atoms, against a bar of 8 and 27 for predicting no change", "least_change_taken_as_resolved": "11.1 kJ/mol of atoms"}}}, "warnings": "The compound is in the lowest of the ordered structures that were tried, which isn't always the one that is known, and it may form only when hot or under pressure. Most measured compounds of Cu, Ni, Fe and Co give out more heat than is calculated, so a positive heat needn't mean that one doesn't form. The rivals are the elements and a list of binary compounds, calculated in the same way, with no solid solutions or ternary compounds. Phonons aren't tested.", "volume_change_on_forming_from_the_solid_elements_percent": -9.5, "heat_of_formation_kJ_per_mole_of_atoms": -3.13, "energy_above_its_rivals_kJ_per_mole_of_atoms": 0.42, "rivals_lowest_mixture_by_shares_of_the_atoms": {"Cu": 0.067, "Cu7In3": 0.833, "CuSn": 0.1}, "largest_move_of_an_atom_on_relaxing_angstrom": 0.07, "largest_strain_of_the_cells_shape_percent": 0.5, "passes_the_test_of_stability": true, "test_of_stability": "On relaxing, no atom moves by over 0.6 Å and the cell's shape strains by at most 12%. The crystal also lies at most 5 kJ for each mole of atoms above its rivals, or, if the compound without additives already lies above its own rivals, at most 5 kJ more than that.", "volume_cubic_angstrom_per_atom": 14.438, "density_g_per_cm3": 9.1, "structure_before_relaxing": {"cell_angstrom": [[6.6884, 0.0, 0.0], [0.0349, 9.0777, 0.0], [1.2486, 2.8923, 9.5095]], "symbols": ["Cu", "Cu", "Cu", "Cu", "Cu", "Cu", "Cu", "Cu", "Cu", "Cu", "Cu", "Cu", "Cu", "Cu", "Cu", "Cu", "Cu", "Cu", "Cu", "Cu", "Cu", "Cu", "Cu", "Cu", "Cu", "Cu", "Cu", "Cu", "In", "In", "In", "In", "In", "In", "In", "In", "In", "In", "Sn", "Sn"], "fractional_positions": [[0.0, 0.0, 0.0], [0.0, 0.0, 0.5], [0.033, 0.981, 0.251], [0.967, 0.019, 0.749], [0.069, 0.765, 0.915], [0.931, 0.235, 0.085], [0.144, 0.24, 0.287], [0.856, 0.76, 0.713], [0.153, 0.572, 0.772], [0.847, 0.428, 0.228], [0.157, 0.541, 0.304], [0.843, 0.459, 0.696], [0.227, 0.45, 0.563], [0.773, 0.55, 0.437], [0.245, 0.857, 0.664], [0.755, 0.143, 0.336], [0.273, 0.15, 0.582], [0.727, 0.85, 0.418], [0.304, 0.145, 0.061], [0.696, 0.855, 0.939], [0.339, 0.002, 0.838], [0.661, 0.998, 0.162], [0.444, 0.706, 0.866], [0.556, 0.294, 0.134], [0.461, 0.694, 0.346], [0.539, 0.306, 0.654], [0.471, 0.413, 0.866], [0.529, 0.587, 0.134], [0.079, 0.72, 0.482], [0.921, 0.28, 0.518], [0.142, 0.265, 0.817], [0.858, 0.735, 0.183], [0.207, 0.472, 0.056], [0.793, 0.528, 0.944], [0.322, 0.836, 0.104], [0.678, 0.164, 0.896], [0.382, 0.006, 0.366], [0.618, 0.994, 0.634], [0.482, 0.364, 0.379], [0.518, 0.636, 0.621]]}, "structure_after_relaxing": {"cell_angstrom": [[6.6773, -0.018, 0.001], [0.0101, 9.0811, -0.0364], [1.2403, 2.852, 9.5131]], "symbols": ["Cu", "Cu", "Cu", "Cu", "Cu", "Cu", "Cu", "Cu", "Cu", "Cu", "Cu", "Cu", "Cu", "Cu", "Cu", "Cu", "Cu", "Cu", "Cu", "Cu", "Cu", "Cu", "Cu", "Cu", "Cu", "Cu", "Cu", "Cu", "In", "In", "In", "In", "In", "In", "In", "In", "In", "In", "Sn", "Sn"], "fractional_positions": [[0.0, 0.0, 0.0], [0.0, 0.0, 0.5], [0.02779, 0.98265, 0.24968], [0.97221, 0.01735, 0.75032], [0.07048, 0.76653, 0.91367], [0.92952, 0.23347, 0.08633], [0.13846, 0.23987, 0.28592], [0.86154, 0.76013, 0.71408], [0.15536, 0.57396, 0.77167], [0.84464, 0.42604, 0.22833], [0.15334, 0.53991, 0.30349], [0.84666, 0.46009, 0.69651], [0.22893, 0.4523, 0.56446], [0.77107, 0.5477, 0.43554], [0.24467, 0.85881, 0.66348], [0.75533, 0.14119, 0.33652], [0.27718, 0.14962, 0.58521], [0.72282, 0.85038, 0.41479], [0.30095, 0.14462, 0.06327], [0.69905, 0.85538, 0.93673], [0.33657, -0.00136, 0.8402], [0.66343, 1.00136, 0.1598], [0.43915, 0.70711, 0.86834], [0.56085, 0.29289, 0.13166], [0.45603, 0.6876, 0.35021], [0.54397, 0.3124, 0.64979], [0.47437, 0.41287, 0.86481], [0.52563, 0.58713, 0.13519], [0.07547, 0.71996, 0.48101], [0.92453, 0.28004, 0.51899], [0.14339, 0.26468, 0.81783], [0.85661, 0.73532, 0.18217], [0.20686, 0.46949, 0.05525], [0.79314, 0.53051, 0.94475], [0.32458, 0.83678, 0.10498], [0.67542, 0.16322, 0.89502], [0.3785, 0.00615, 0.36326], [0.6215, 0.99385, 0.63674], [0.47647, 0.36193, 0.3765], [0.52353, 0.63807, 0.6235]]}, "additives_sites": "One ordered arrangement, the lowest that the learned potential PET-MAD found on relaxing candidates. It also gave the starting volume.", "unused_percentage": "Where the design's additive is \"none\", nothing is added, and the percentage beside it has no effect.", "run_times": ["search of arrangements with the learned potential PET-MAD (40 atoms): 74 s on 16 vCPUs (AMD EPYC).", "r²SCAN relaxation of the cell (40 atoms): 619 s on 16 vCPUs (AMD EPYC).", "r²SCAN relaxation of the cell (40 atoms): 539 s on 60 vCPUs (AMD EPYC).", "r²SCAN bands in the DFT code (40 atoms): 120 s on 60 vCPUs (Intel Xeon)."]}